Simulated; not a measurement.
{"formula": "InAsS3", "space_group": "Cmc2_1", "property": "phonon spectrum", "method": {"name": "harmonic phonons by finite displacements in r²SCAN+rVV10", "program": "Our DFT code for the forces and phonopy 4.13 for the interpolation, with our own scripts for the force constants and sums", "known_error": "In our tests of r²SCAN, 11 of 136 crystals with a measured structure had an imaginary mode, and in 7 crystals whose lowest mode was at 20i to 73i cm⁻¹, VASP's lay within 9 cm⁻¹ of it."}, "notes": ["The force constants are from frozen waves at 12 distinct wavevectors, on a superlattice that is at least 12 Å across.", "The LO–TO splitting is from Born charges and ε∞ found by perturbation theory in our DFT code with r²SCAN.", "The optical frequencies at Γ are without the shift of the longitudinal modes.", "The zone's boundary is listed only where a wave doubles the cell.", "The dispersion's lines are in the reciprocal axes of the conventional cell, and run from Γ up to the wave that doubles the primitive cell. A point with * is interpolated, which is least sure for the lowest branches, and can make a real mode imaginary. At ζ = 0 the longitudinal modes have their shift for that direction.", "A negative frequency is an imaginary one.", "Wavevectors q are in the reciprocal axes of the conventional cell. After ≡ comes the shortest equivalent one.", "The remaining notes are on the crystal's structure and ground state.", "The gap in r²SCAN+rVV10 is typically 20 to 30% too narrow, by our tests."], "caution": "Some of these results are doubtful; see the notes after them.", "values": {"has_imaginary_modes": true, "most_imaginary_frequency_cm-1": -14, "most_imaginary_at": "q = (1, 0, 0) ≡ (0, 1, 0)", "highest_frequency_cm-1": 357, "optical_frequencies_at_gamma_cm-1": [17, 56, 73, 76, 87, 98, 122, 126, 139, 147, 150, 176, 188, 191, 210, 212, 214, 225, 238, 250, 272, 275, 292, 301, 308, 334, 344], "highest_longitudinal_frequency_at_gamma_cm-1": 357, "frequencies_at_zone_boundary_cm-1": {"q = (1, 0, 0) ≡ (0, 1, 0)": [-14, 22, 26, 37, 57, 71, 77, 87, 99, 119, 124, 135, 142, 144, 177, 190, 193, 215, 216, 220, 225, 236, 249, 275, 277, 295, 298, 312, 343, 346], "q = (0, 0, 1/2)": [40, 40, 51, 51, 71, 71, 89, 89, 120, 120, 126, 126, 143, 143, 186, 186, 211, 211, 216, 216, 245, 245, 267, 267, 275, 275, 312, 312, 337, 337], "q = (1, 0, 1/2) ≡ (0, 1, 1/2)": [41, 41, 60, 60, 72, 72, 86, 86, 122, 122, 124, 124, 138, 138, 185, 185, 215, 215, 217, 217, 244, 244, 268, 268, 274, 274, 311, 311, 335, 335], "q = (1/2, 1/2, 0)": [58, 60, 91, 92, 99, 103, 124, 124, 138, 139, 157, 158, 178, 178, 192, 195, 210, 210, 221, 225, 245, 252, 269, 270, 283, 284, 292, 294, 309, 309], "q = (1/2, 1/2, 1/2)": [61, 61, 74, 74, 103, 103, 109, 109, 140, 140, 158, 158, 172, 172, 180, 180, 201, 201, 213, 213, 257, 257, 269, 269, 289, 289, 292, 292, 326, 326]}, "dispersion_cm-1": {"(ζ, 0, 0)": {"ζ = 0": [0, 0, 0, 17, 56, 76, 87, 98, 100, 122, 126, 147, 150, 176, 188, 191, 199, 210, 214, 225, 235, 250, 272, 275, 292, 301, 303, 308, 334, 344], "ζ = 1/2*": [58, 60, 91, 91, 99, 103, 124, 124, 138, 140, 157, 158, 178, 178, 191, 196, 209, 210, 222, 225, 246, 251, 269, 270, 281, 286, 292, 293, 309, 309], "ζ = 1": [-14, 22, 26, 37, 57, 71, 77, 87, 99, 119, 124, 135, 142, 144, 177, 190, 193, 215, 216, 220, 225, 236, 249, 275, 277, 295, 298, 312, 343, 346]}, "(0, ζ, 0)": {"ζ = 0": [0, 0, 0, 17, 56, 73, 76, 87, 98, 122, 126, 139, 147, 150, 176, 190, 191, 210, 212, 221, 225, 238, 250, 275, 276, 292, 302, 311, 344, 345], "ζ = 1/2*": [-10, 16, 23, 25, 57, 72, 77, 87, 98, 121, 124, 136, 143, 147, 177, 190, 192, 213, 216, 220, 225, 236, 250, 275, 276, 293, 300, 312, 343, 346], "ζ = 1": [-14, 22, 26, 37, 57, 71, 77, 87, 99, 119, 124, 135, 142, 144, 177, 190, 193, 215, 216, 220, 225, 236, 249, 275, 277, 295, 298, 312, 343, 346]}, "(0, 0, ζ)": {"ζ = 0": [0, 0, 0, 17, 56, 73, 76, 87, 98, 125, 138, 139, 147, 150, 183, 188, 208, 210, 212, 214, 238, 250, 250, 272, 276, 301, 308, 317, 334, 357], "ζ = 1/12*": [-5, 12, 18, 21, 58, 72, 76, 86, 100, 125, 137, 139, 147, 149, 185, 188, 207, 210, 212, 215, 239, 250, 251, 271, 275, 299, 309, 317, 333, 355], "ζ = 1/4*": [17, 25, 34, 59, 68, 69, 72, 83, 110, 122, 132, 140, 142, 146, 187, 195, 202, 210, 212, 217, 241, 249, 257, 269, 273, 290, 312, 316, 333, 348], "ζ = 1/2": [40, 40, 51, 51, 71, 71, 89, 89, 120, 120, 126, 126, 143, 143, 186, 186, 211, 211, 216, 216, 245, 245, 267, 267, 275, 275, 312, 312, 337, 337]}}, "density_of_states": {"bin_width_cm-1": 20, "percent_of_modes": [0, 2, 4, 8, 7, 8, 8, 7, 2, 7, 7, 6, 7, 8, 9, 4, 5, 1], "percent_imaginary": "<0.1"}, "mean_frequency_cm-1": null, "zero_point_energy_meV_per_atom": null, "vibrational_entropy_J_per_K_mol_atoms": null, "isochoric_heat_capacity_J_per_K_mol_atoms": null}, "structure": {"cell": {"a": 3.692, "b": 18.704, "c": 6.313}, "sites": [["In", "4a", 0, 0.164, 0], ["As", "4a", 0, 0.3546, 0.001], ["S", "4a", 0, 0.0803, 0.3419], ["S", "4a", 0, 0.2505, 0.6501], ["S", "4a", 0, 0.4137, 0.3225]], "relaxed_in": "r²SCAN+rVV10", "starting_structure": "a calculated one from the Alexandria database"}, "ground_state": {"method": "r²SCAN+rVV10", "program": "our DFT code", "energy_above_hull_meV_per_atom": 40, "magnetic_order": "none"}, "notes_on_the_results": {"notes": ["There are imaginary modes at 1 of the 12 wavevectors that were calculated. The lowest calculated mode is 14i cm⁻¹ at the zone-boundary point q = (1, 0, 0) ≡ (0, 1, 0). It has 39% of its kinetic energy on In, 34% on S and 26% on As, and moves the atoms mostly along c. So the crystal would probably distort at 0 K, unless zero-point motion prevents it. Heat can make such a structure stable, which harmonic phonons can't show.", "The sums over the modes don't count as values, since they need every mode to be real. With every imaginary mode taken as a real one of the same size, the sums over the zone give a mean frequency of 186 cm⁻¹, a zero-point energy of 34.5 meV per atom, and at 298 K an entropy of 32.2 and a heat capacity of 23.1 J/(K·mol of atoms)."]}, "run_times": {"this_property": ["Our DFT code, r²SCAN+rVV10 single point (10 atoms, 192 k-points): 21 s on 4 vCPUs (AMD EPYC).", "Our DFT code, r²SCAN+rVV10 single point, 150 runs: from 8 s (10 atoms, 192 k-points) to 90 s (60 atoms, 32 k-points) on 16 vCPUs, summing to 93 min.", "Our DFT code, r²SCAN DFPT permittivity and Born charges with their ground state (10 atoms, 60 k-points, further k-points of its own for the field's response): 28 s on 16 vCPUs (AMD EPYC).", "phonopy, phonon spectrum and thermal properties from given force constants (10 atoms): 3 s on 4 vCPUs (Intel Xeon).", "phonopy, phonon density of states from given force constants (10 atoms): 2 s on 4 vCPUs (Intel Xeon).", "phonopy, phonon dispersion from given force constants (10 atoms): 2 s on 4 vCPUs (Intel Xeon).", "Together these used 25 vCPU-hours."]}}